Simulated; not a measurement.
{"material": "Hf0.5Zr0.5O2 with Zn on 3.12% of the cation sites and compensating vacancies on 1.56% of the O sites, as a (111) film at 0% biaxial strain", "series": ["Hf0.5Zr0.5O2 with 1 X on cation sites and 1 anion vacancy, in a cell of 32 formula units, as a (111) film at 0% strain: the element X changes", "Hf0.5Zr0.5O2 with 1 Zn on cation sites and 1 anion vacancy, in a cell of 32 formula units, as a (111) film: the strain changes"], "method": "Plane-wave PAW DFT in our DFT code, with static nuclei, in a neutral periodic cell of 32 formula units, Zr16Hf15ZnO63. Structures were searched with the learned potential PET-MAD, which also proposed the steps, and relaxed on r²SCAN+rVV10's forces at the k-point (¼, ¼, ¼). Values in r²SCAN, PBEsol and LDA are each relaxed again in that functional, on its own lattice, and HSE06's are single points on the r²SCAN+rVV10 structures. Energies, gaps and charges are taken on four k-points that include Γ, after a search for lower electronic states, which also tries spin in the main method, and in the others if the gap is narrow. A gap is between the last filled and the first empty level there, a defect's included. The smooth cutoff is centred at 570 eV, or 510 eV in HSE06. The film is a bulk cell with no surfaces, whose plane is held at this strain from the same composition's stress-free polar phase (positive is tensile). It can stretch and shear out of that plane. The polar phase's long axis is a, its polar and spacer layers alternate along b, and its polar axis is c. Space groups are those of the pure oxides. Each phase was tested for a plateau by relaxing its atoms further, towards 0.001 eV/Å, and then its cell if they moved, and any fall of over 0.5 meV per formula unit was kept. The cations are in one fixed quasi-random arrangement. Coordinations are Hoppe's effective ones, with their weighted bond lengths. PET-MAD tried each compensating vacancy or guest anion on each site in turn, separately in each stress-free phase. The search for the tetragonal phase leans against forms in which Hf and Zr lose their eighth bond, and of two searches for a sevenfold phase, one that keeps it whole is preferred to one that half collapses. Each rival phase is clamped to the same plane, in the lowest of the orientations that fit it best. The polar phase has the film's named orientation, and is listed again in its own lowest one, which is the fair match for its rivals. Lattices are in the first one's axes. The orientations that are tried follow the pure phase's shape and symmetry, so with dopants or vacancies an untried one can lie lower. The other methods keep the main one's orientations, which needn't be their lowest, as the functionals differ in how far they favour a denser one. A phase that wasn't found may last in an orientation that fits less well. Two cells' levels are lined up by the mean electrostatic potential at their O atoms. There is no vibrational, surface or interface energy.", "known_errors": ["The checks against measurements give mean differences, for r²SCAN+rVV10 unless another method is named. Our marks were set beforehand. A value's is in brackets, and changes between compositions or stresses have to be within 50% of their size, with 80% going the right way.", "The polar phase's lattice constants, against measured ones of HfO2 with Ce, Y or Zr and of ZrO2: 0.6% off on 16 values (mark 1%). This met our marks.", "The HSE06 gap, against a film of Hf0.5Zr0.5O2: 6% too high on 1 value (mark 10%). This met our marks.", "The tetragonal phase's energy over the monoclinic's at 0 K, against the heats of that change in hot HfO2 and ZrO2: 28% too high on 2 values (mark 30%); the change is 98% off. This missed our marks.", "Whether the dopants with which one lab found a high remanent polarisation (Y, La, Sr, Ba, Nd, Sm and Er) favour polar over monoclinic HfO2, at 6.25%, more than those with a low one (Al, Ga, In, Mg, Co and Ni): 42 of 42 pairs go the right way. This met our marks. The order within either group wasn't tested.", "Which way HfO2's phases move with more Y, Sr, Ba, Mg or Ce, against experiment: 5 of 6 go the right way. This met our marks. The wrong one is Mg's.", "Other dopants weren't checked, nor the effects of vacancies or strain.", "VASP's r²SCAN+rVV10 differs by 6% on 23 energies (of 36 meV per formula unit on average).", "In undoped crystals, on 33 energies (of 47 meV per formula unit on average), the differences from the RPA are 6% for r²SCAN+rVV10, 33% for r²SCAN, 13% for PBEsol, 35% for LDA and 50% for HSE06.", "A doped cell's stress-free phases are searched twice, the second time harder. So a lower form may remain.", "Another quasi-random arrangement of the dopants changed 84 energies between phases by 24% on average, and 28 meV per formula unit at most."], "doubts": ["Some of these results are doubtful; see the notes after them."], "energy_over_the_polar_phase_meV_per_formula_unit": {"monoclinic (P2₁/c)": {"r²SCAN+rVV10": 45.2, "r²SCAN": 27.0, "PBEsol": 35.7, "LDA": 56.2, "HSE06": 14.0, "methods_agree_on_the_sign": "yes"}, "antipolar orthorhombic (Pbca)": {"r²SCAN+rVV10": -10.7, "r²SCAN": -6.7, "PBEsol": -8.0, "LDA": -10.0, "HSE06": -5.0, "methods_agree_on_the_sign": "yes"}, "tetragonal (P4₂/nmc)": {"r²SCAN+rVV10": 34.3, "r²SCAN": 36.3, "PBEsol": 32.0, "LDA": 21.0, "HSE06": 34.9, "methods_agree_on_the_sign": "yes"}, "best-oriented polar": {"r²SCAN+rVV10": 0.0, "r²SCAN": 0.0, "PBEsol": 0.0, "LDA": 0.0, "HSE06": 0.0, "methods_agree_on_the_sign": "too close to tell"}}, "lowest_of_these": {"r²SCAN+rVV10": "antipolar", "r²SCAN": "antipolar", "PBEsol": "antipolar", "LDA": "antipolar", "HSE06": "antipolar"}, "changes": {"from": "Hf0.5Zr0.5O2 with Zn on 3.12% of the cation sites and compensating vacancies on 1.56% of the O sites, stress-free", "the monoclinic (P2₁/c) phase's energy over that of the polar phase in the film's named orientation, in meV per formula unit": {"r²SCAN+rVV10": 83.1, "r²SCAN": 81.0, "PBEsol": 90.2, "LDA": 98.5, "HSE06": 79.5, "methods_agree_on_the_sign": "yes"}, "the antipolar orthorhombic (Pbca) phase's energy over that of the polar phase in the film's named orientation, in meV per formula unit": {"r²SCAN+rVV10": 1.5, "r²SCAN": 1.7, "PBEsol": 1.3, "LDA": 1.1, "HSE06": 0.9, "methods_agree_on_the_sign": "too close to tell"}, "the tetragonal (P4₂/nmc) phase's energy over that of the polar phase in the film's named orientation, in meV per formula unit": {"r²SCAN+rVV10": 0.4, "r²SCAN": 0.0, "PBEsol": 0.4, "LDA": 1.4, "HSE06": 0.2, "methods_agree_on_the_sign": "too close to tell"}, "the polar phase's gap, in eV": {"r²SCAN+rVV10": 0.0, "r²SCAN": 0.0, "PBEsol": 0.0, "LDA": 0.0, "HSE06": 0.0, "methods_agree_on_the_sign": "too close to tell"}, "the polar phase's last filled and first empty levels, in eV": {"HSE06": [0.0, 0.0]}}, "phases": {"polar orthorhombic (Pca2₁)": {"search": "PET-MAD relaxed 17 starts, of which 17 kept this phase, and r²SCAN+rVV10 refined 1.", "r²SCAN+rVV10": {"a_b_c_A": [5.248, 5.043, 5.073], "angles_deg": [90.0, 90.0, 89.9], "volume_per_cation_site_A3": 33.57, "by_element": {"Zn": {"coordination": 5.0, "bond_A": 2.084, "bader_charge_e": 1.37}, "Hf": {"coordination": 6.7, "bond_A": 2.128, "bader_charge_e": 2.73}, "Zr": {"coordination": 6.7, "bond_A": 2.144, "bader_charge_e": 2.69}, "O": {"coordination": 3.4, "bond_A": 2.134, "bader_charge_e": -1.35}}, "mean_anion_shifts_from_fluorite_A": {"tetragonal_along_a": 0.346, "polar_along_c": 0.27, "antipolar_along_c": 0.273}, "mean_stress_in_the_plane_GPa": 0.5, "rms_shift_from_the_pure_phase_A": 0.09}, "r²SCAN": {"a_b_c_A": [5.265, 5.054, 5.088], "angles_deg": [90.0, 90.0, 89.9]}, "PBEsol": {"a_b_c_A": [5.241, 5.038, 5.066], "angles_deg": [90.0, 90.0, 89.9]}, "LDA": {"a_b_c_A": [5.195, 5.0, 5.024], "angles_deg": [90.0, 90.0, 89.9]}, "gap_eV": {"r²SCAN+rVV10": 3.95, "r²SCAN": 4.02, "PBEsol": 3.55, "LDA": 3.52, "HSE06": 5.14}, "lowest_sites_found": [{"what": "anion vacancy", "bonded_sites": ["Hf", "Zn", "Zr"], "nearest_dopant_A": 2.0}]}, "monoclinic (P2₁/c)": {"search": "PET-MAD relaxed 18 starts, of which 18 kept this phase, and r²SCAN+rVV10 refined 2.", "r²SCAN+rVV10": {"a_b_c_A": [5.068, 5.174, 5.387], "angles_deg": [85.2, 88.5, 90.5], "volume_per_cation_site_A3": 35.18, "by_element": {"Zn": {"coordination": 4.8, "bond_A": 2.085, "bader_charge_e": 1.37}, "Hf": {"coordination": 6.2, "bond_A": 2.115, "bader_charge_e": 2.73}, "Zr": {"coordination": 6.1, "bond_A": 2.126, "bader_charge_e": 2.69}, "O": {"coordination": 3.2, "bond_A": 2.123, "bader_charge_e": -1.35}}, "mean_stress_in_the_plane_GPa": 3.3}, "r²SCAN": {"a_b_c_A": [5.081, 5.188, 5.411], "angles_deg": [85.1, 88.4, 90.5]}, "PBEsol": {"a_b_c_A": [5.066, 5.171, 5.385], "angles_deg": [85.2, 88.4, 90.4]}, "LDA": {"a_b_c_A": [5.025, 5.13, 5.324], "angles_deg": [85.3, 88.5, 90.4]}, "gap_eV": {"r²SCAN+rVV10": 4.25, "r²SCAN": 4.33, "PBEsol": 3.86, "LDA": 3.82, "HSE06": 5.42}, "last_filled_and_first_empty_levels'_shifts_from_the_polar_phase_eV": {"HSE06": [-0.13, 0.15]}, "lowest_sites_found": [{"what": "anion vacancy", "bonded_sites": ["Hf", "Zn", "Zr"], "nearest_dopant_A": 2.1}]}, "antipolar orthorhombic (Pbca)": {"search": "PET-MAD relaxed 22 starts, of which 22 kept this phase, and r²SCAN+rVV10 refined 3.", "r²SCAN+rVV10": {"a_b_c_A": [5.246, 5.024, 5.077], "angles_deg": [90.2, 90.0, 90.1], "volume_per_cation_site_A3": 33.45, "by_element": {"Zn": {"coordination": 5.9, "bond_A": 2.147, "bader_charge_e": 1.38}, "Hf": {"coordination": 6.7, "bond_A": 2.13, "bader_charge_e": 2.73}, "Zr": {"coordination": 6.8, "bond_A": 2.151, "bader_charge_e": 2.69}, "O": {"coordination": 3.4, "bond_A": 2.139, "bader_charge_e": -1.35}}, "mean_stress_in_the_plane_GPa": 1.7}, "r²SCAN": {"a_b_c_A": [5.258, 5.037, 5.091], "angles_deg": [90.1, 90.0, 90.2]}, "PBEsol": {"a_b_c_A": [5.239, 5.018, 5.069], "angles_deg": [90.2, 90.0, 90.1]}, "LDA": {"a_b_c_A": [5.197, 4.979, 5.027], "angles_deg": [90.2, 89.9, 90.1]}, "gap_eV": {"r²SCAN+rVV10": 4.1, "r²SCAN": 4.18, "PBEsol": 3.67, "LDA": 3.63, "HSE06": 5.29}, "last_filled_and_first_empty_levels'_shifts_from_the_polar_phase_eV": {"HSE06": [-0.1, 0.05]}, "lowest_sites_found": [{"what": "anion vacancy", "bonded_sites": ["Hf", "Hf", "Zn"], "nearest_dopant_A": 2.0}]}, "tetragonal (P4₂/nmc)": {"search": "PET-MAD relaxed 19 starts, of which 19 kept this phase, and r²SCAN+rVV10 refined 3.", "r²SCAN+rVV10": {"a_b_c_A": [5.19, 5.071, 5.072], "angles_deg": [89.7, 90.6, 90.2], "volume_per_cation_site_A3": 33.37, "by_element": {"Zn": {"coordination": 3.6, "bond_A": 1.965, "bader_charge_e": 1.36}, "Hf": {"coordination": 6.5, "bond_A": 2.13, "bader_charge_e": 2.73}, "Zr": {"coordination": 6.6, "bond_A": 2.151, "bader_charge_e": 2.7}, "O": {"coordination": 3.3, "bond_A": 2.137, "bader_charge_e": -1.36}}, "mean_stress_in_the_plane_GPa": 0.4, "rms_shift_from_the_pure_phase_A": 0.15, "share_of_Hf_and_Zr_with_eight_bonds_of_those_that_vacancies_allow": 0.88}, "r²SCAN": {"a_b_c_A": [5.213, 5.085, 5.084], "angles_deg": [89.7, 90.6, 90.1]}, "PBEsol": {"a_b_c_A": [5.179, 5.066, 5.065], "angles_deg": [89.7, 90.7, 90.3]}, "LDA": {"a_b_c_A": [5.112, 5.019, 5.019], "angles_deg": [89.8, 91.0, 90.6]}, "gap_eV": {"r²SCAN+rVV10": 4.54, "r²SCAN": 4.58, "PBEsol": 4.09, "LDA": 4.09, "HSE06": 5.71}, "last_filled_and_first_empty_levels'_shifts_from_the_polar_phase_eV": {"HSE06": [-0.18, 0.39]}, "lowest_sites_found": [{"what": "anion vacancy", "bonded_sites": ["Hf", "Hf", "Zn", "Zr"], "nearest_dopant_A": 2.1}]}, "non-polar orthorhombic (Pbcn)": {"search": "PET-MAD relaxed 3 starts, of which 0 kept this phase, and r²SCAN+rVV10 refined 1.", "not_found": "In r²SCAN+rVV10 it relaxed to a structure nearer to the polar phase. It ended 0.09 Å rms from the pure polar phase, with 0 atoms over 0.7 Å from its sites, and 6% of the way to the antipolar phase. That end lies at +18.8 meV per formula unit from the polar phase."}, "best-oriented polar": {"search": "PET-MAD relaxed 22 starts, of which 22 kept this phase, and r²SCAN+rVV10 refined 3.", "r²SCAN+rVV10": {"a_b_c_A": [5.248, 5.043, 5.073], "angles_deg": [90.0, 90.0, 89.9], "volume_per_cation_site_A3": 33.57, "by_element": {"Zn": {"coordination": 5.0, "bond_A": 2.084, "bader_charge_e": 1.37}, "Hf": {"coordination": 6.7, "bond_A": 2.128, "bader_charge_e": 2.73}, "Zr": {"coordination": 6.7, "bond_A": 2.144, "bader_charge_e": 2.69}, "O": {"coordination": 3.4, "bond_A": 2.134, "bader_charge_e": -1.35}}, "mean_stress_in_the_plane_GPa": 0.5}, "r²SCAN": {"a_b_c_A": [5.265, 5.054, 5.088], "angles_deg": [90.0, 90.0, 89.9]}, "PBEsol": {"a_b_c_A": [5.241, 5.038, 5.066], "angles_deg": [90.0, 90.0, 89.9]}, "LDA": {"a_b_c_A": [5.195, 5.0, 5.024], "angles_deg": [90.0, 90.0, 89.9]}, "gap_eV": {"r²SCAN+rVV10": 3.95, "r²SCAN": 4.02, "PBEsol": 3.55, "LDA": 3.52, "HSE06": 5.14}, "last_filled_and_first_empty_levels'_shifts_from_the_polar_phase_eV": {"HSE06": [0.0, 0.0]}}}, "r²SCAN+rVV10_structure_of_the_polar_phase": {"cell_A": [[10.496, 0.01, -0.006], [0.01, 10.087, -0.006], [0.01, 0.01, 10.146]], "fractional_positions": {"Zn": "0.0328 0.0220 0.0203", "Hf": "0.0168 0.0091 0.4964; 0.9839 0.2385 0.7500; 0.0169 0.5045 0.4972; 0.9845 0.7424 0.2521; 0.2662 0.2405 0.5002; 0.2674 0.7424 0.5000; 0.4840 0.2418 0.2505; 0.4837 0.2398 0.7482; 0.5108 0.5055 0.0013; 0.5164 0.5078 0.5017; 0.4818 0.7407 0.2511; 0.7365 0.0115 0.7471; 0.7685 0.2389 0.9967; 0.7676 0.2403 0.4981; 0.7476 0.7372 0.0113", "Zr": "0.9867 0.2395 0.2458; 0.0135 0.5124 0.0006; 0.9895 0.7365 0.7340; 0.2342 0.0085 0.2514; 0.2273 0.0103 0.7535; 0.2647 0.2420 0.9980; 0.2342 0.5097 0.2485; 0.2343 0.5061 0.7506; 0.2616 0.7463 0.9981; 0.5166 0.0102 0.9988; 0.5167 0.0102 0.4983; 0.4828 0.7427 0.7494; 0.7390 0.0108 0.2437; 0.7350 0.5030 0.2528; 0.7348 0.5064 0.7540; 0.7638 0.7425 0.5005", "O": "0.1406 0.1511 0.1320; 0.1174 0.1465 0.3782; 0.1320 0.1440 0.6244; 0.1207 0.1566 0.8737; 0.0649 0.4139 0.1794; 0.1833 0.4093 0.4299; 0.0661 0.4094 0.6782; 0.1842 0.4165 0.9343; 0.1304 0.6498 0.1247; 0.1167 0.6451 0.3757; 0.1346 0.6429 0.6215; 0.1106 0.6465 0.8722; 0.0677 0.9113 0.1973; 0.1865 0.9121 0.4365; 0.0632 0.9107 0.6765; 0.1618 0.9057 0.9278; 0.3879 0.1070 0.1247; 0.3677 0.1082 0.3752; 0.3833 0.1065 0.6245; 0.3666 0.1045 0.8746; 0.3190 0.3425 0.1806; 0.4335 0.3407 0.4313; 0.3166 0.3393 0.6795; 0.4332 0.3406 0.9257; 0.3821 0.6069 0.1251; 0.3666 0.6066 0.3756; 0.3842 0.6061 0.6244; 0.3626 0.6079 0.8759; 0.3191 0.8417 0.1780; 0.4335 0.8410 0.4285; 0.3135 0.8396 0.6816; 0.4303 0.8442 0.9283; 0.6356 0.1449 0.1230; 0.6187 0.1455 0.3727; 0.6338 0.1464 0.6235; 0.6154 0.1443 0.8735; 0.5657 0.4082 0.1798; 0.6821 0.4088 0.4316; 0.5668 0.4106 0.6824; 0.6838 0.4134 0.9336; 0.6276 0.6402 0.1305; 0.6144 0.6442 0.3778; 0.6354 0.6428 0.6290; 0.6090 0.6433 0.8808; 0.5726 0.9033 0.1739; 0.6850 0.9102 0.4262; 0.5679 0.9102 0.6786; 0.6950 0.9089 0.9272; 0.8868 0.1076 0.1172; 0.8686 0.1052 0.3713; 0.8837 0.1058 0.6196; 0.8612 0.1142 0.8656; 0.8172 0.3384 0.1769; 0.9311 0.3410 0.4267; 0.8154 0.3412 0.6760; 0.9279 0.3524 0.9206; 0.8782 0.6060 0.1252; 0.8661 0.6063 0.3760; 0.8853 0.6017 0.6247; 0.8652 0.6424 0.8783; 0.8227 0.8419 0.1700; 0.9338 0.8385 0.4323; 0.8201 0.8418 0.6821"}}, "notes_on_the_results": {"doubts": ["The cell that is listed as the monoclinic phase is strongly distorted, and lies 34% of the way to the tetragonal phase."]}, "run_times": ["one phase's search with PET-MAD, and its r²SCAN+rVV10 relaxations in our DFT code, 10 runs (95 atoms): 557 to 2,485 s each on 4 vCPUs (AMD EPYC).", "tighter r²SCAN+rVV10 relaxations of the phases in our DFT code, 6 runs (95 atoms): 65 to 311 s each on 8 vCPUs (AMD EPYC 9755, Intel Xeon).", "one phase's r²SCAN+rVV10 relaxations in our DFT code as a clamped film, with starts and steps from PET-MAD, 6 runs (95 atoms): 153 to 421 s each on 8 vCPUs (AMD EPYC, AMD EPYC 9755, Intel Xeon).", "r²SCAN+rVV10 single points in our DFT code, with a search for lower electronic states and Bader charges (95 atoms): 2,291 s on 8 vCPUs (AMD EPYC 9755).", "the phases, bands and saddle relaxed again in r²SCAN, in our DFT code, with steps from PET-MAD (95 atoms): 3,191 s on 8 vCPUs (AMD EPYC 9755).", "tighter r²SCAN relaxations of the phases in our DFT code (95 atoms): 299 s on 8 vCPUs (AMD EPYC 9755).", "r²SCAN single points in our DFT code, with a search for lower electronic states (95 atoms): 1,066 s on 8 vCPUs (AMD EPYC 9755).", "the phases, bands and saddle relaxed again in PBEsol, in our DFT code, with steps from PET-MAD (95 atoms): 1,691 s on 8 vCPUs (AMD EPYC 9755).", "tighter PBEsol relaxations of the phases in our DFT code (95 atoms): 349 s on 8 vCPUs (AMD EPYC 9755).", "PBEsol single points in our DFT code, with a search for lower electronic states (95 atoms): 205 s on 8 vCPUs (AMD EPYC 9755).", "the phases, bands and saddle relaxed again in LDA, in our DFT code, with steps from PET-MAD (95 atoms): 1,894 s on 8 vCPUs (AMD EPYC 9755).", "tighter LDA relaxations of the phases in our DFT code (95 atoms): 176 s on 8 vCPUs (AMD EPYC 9755).", "LDA single points in our DFT code, with a search for lower electronic states (95 atoms): 208 s on 8 vCPUs (AMD EPYC 9755).", "HSE06 single points in our DFT code, with a search for lower electronic states (95 atoms): 73 s on one H100."]}